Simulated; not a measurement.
{"formula": "Sc6Ni2As", "space_group": "Immm", "property": "Bader charges", "method": {"name": "r²SCAN, with Bader's analysis of the density", "program": "our DFT code", "known_error": "In our tests on over 100 crystals, our DFT code's and VASP's mean charges of an element differed by 0.01 e in the median, and by about 0.3 e at most, in perchlorates, where our DFT code's match a calculation with all the electrons."}, "notes": ["Sites are numbered by element in the order of the structure's list, and are given only where an element's atoms differ by 0.05 e or more.", "A Bader charge is not an oxidation state: in a salt it's usually smaller, and in an alloy it also counts how the atoms share the space.", "Our own script averages the atoms' charges, and gives any maximum of the density on a bond between two like atoms of a non-metal or metalloid to those atoms.", "Electrons between the atoms, as in an electride, count as an atom's unless the density has a maximum there."], "caution": "The crystal's structure or ground state is in some doubt; see the notes after the results.", "values": {"mean_charges_e": {"Sc": 1.12, "Ni": -2.28, "As": -2.17}, "charges_of_unlike_sites_e": {"Sc1": 0.83, "Sc2": 1.24, "Sc3": 1.3, "Ni1": -2.16, "Ni2": -2.4}, "mean_basin_volumes_Å3": {"Sc": 15.2, "Ni": 25.6, "As": 34.2}}, "structure": {"cell": {"a": 8.582, "b": 8.842, "c": 9.305}, "sites": [["Sc", "8l", 0, 0.2986, 0.2258], ["Sc", "8m", 0.1968, 0, 0.1713], ["Sc", "8n", 0.2931, 0.3196, 0], ["Ni", "4g", 0, 0.1478, 0], ["Ni", "4i", 0, 0, 0.3684], ["As", "2b", 0, 0.5, 0.5], ["As", "2d", 0.5, 0, 0.5]], "relaxed_in": "r²SCAN", "starting_structure": "a calculated one from the Alexandria database"}, "ground_state": {"method": "r²SCAN", "program": "our DFT code", "energy_above_hull_meV_per_atom": 87, "magnetic_order": "ferromagnetic", "kind_of_order_is_decided_in_this_method": false}, "notes_on_the_results": {"notes": ["The remaining notes are on the crystal's structure and ground state.", "The magnetic order is undecided, since the lowest states are too close to rank with confidence. DFT often gives a metal weak moments that the real one lacks, so this one's may not be real."]}, "run_times": {"this_property": ["Our DFT code, r²SCAN single point with Bader charges (18 atoms, 256 k-points, spin-polarised): 2.3 min on 16 vCPUs (Intel Xeon)."]}}